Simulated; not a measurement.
{"material": "amorphous Al₀.₇Zr₀.₃O₁.₄₁N₀.₁₆ on GaN", "family": "amorphous insulators on GaN and silicon carbide", "design": {"channel": "GaN", "host": "Al", "guest": "Zr", "share": 0.3, "nitrogen": 0.1}, "what": "one periodic stack of amorphous Al₀.₇Zr₀.₃O₁.₄₁N₀.₁₆ and GaN(0001), with two interfaces", "formula": "Al32Ga120Zr14H18N128O73", "method": "Quenched from the melt with the learned potential PET-MAD, and partly relaxed in r²SCAN with the channel's inner planes held. The barriers use this stack's line-up, HSE06 edges for the channel, and dielectric-dependent PBE0 edges for the vibrating glass. The channel is two mirrored halves, whose backs are capped with hydrogen and face each other across a gap.", "check_against_measurements": {"summary": "Barriers for holes were compared with 18 photoemission values from three groups, mostly of simple oxides on GaN. A change of insulator within one group's values was 0.63 eV off, against 1.03 eV for predicting no change, but among the metal oxides alone it was hardly better than predicting no change. Barriers for electrons failed the same check (1.6 eV off, no better than no change), and oxynitrides, the interface's own dipole and the other properties are unchecked.", "properties": {"barrier for holes": {"bar": "missed, with an error in a change of 0.63 eV, where 0.5 was allowed and predicting no change gives 1.03", "least_change_taken_as_resolved": "0.65 eV"}}, "failed": {"barrier for electrons": "an error in a change of 1.63 eV, against a bar of 0.50 and 1.60 for predicting no change"}}, "known_limit": "Against 12 measured cases on GaN and SiC, ten of this method's conduction edges were within about 0.8 eV, as often high as low. MgO's was about 3 eV too low, and that of an oxide of Al and Ti 1.5 eV too high. So a change in the barrier for electrons between insulators was no better than predicting none.", "caveats": ["By our own rule, a cell is partly crystallised if its cations' strongest Bragg peak is over half a perfect crystal's. Glassy ones have 0.15 to 0.4 of it, and some lie between.", "The hybrid's gaps of these glasses can miss those of real films by about 2 eV either way. Silica's is 9.9 eV against a measured 8.9 (Afanas'ev and Stesmans, 2000), and MgO's barriers on GaN are 2.3 eV for holes and 0.1 for electrons, against a measured 1.2 and 2.8 (Supardan and colleagues, 2019)."], "against_photoemission": "This very pair wasn't compared. In the check's Al₂O₃ on GaN, the insulator's conduction edge over the channel's valence edge is 0.13 eV above the median of 3 series of measurements (whose values span 0.8 eV), and the barrier for holes is within 0.1 eV of the median of 2 series of measurements (whose values span 0.8 eV). Nitrogen moves the valence edge, and this design may miss by another amount.", "quench_ps": 13.8, "partly_crystallised": false, "strongest_bragg_peak_of_the_cations": 0.206, "barriers_ev": {"electrons": 2.051, "holes": 0.812}, "r2scan_gap_at_one_k_point_ev": 1.927, "largest_force_left_ev_angstrom": 0.092, "structure_from_learned_potential": {"lattice_angstrom": [[9.567, 5.524, 0.0], [-9.567, 5.524, 0.0], [0.0, 0.0, 45.318]], "sites_fractional": [["Ga", 0.9935, 0.4946, 0.6116], ["Ga", 0.1608, 0.8314, 0.6177], ["Ga", 0.999, 0.9979, 0.6166], ["Ga", 0.1667, 0.3342, 0.6171], ["Ga", 0.3231, 0.6624, 0.6213], ["Ga", 0.3303, 0.162, 0.6195], ["Ga", 0.4908, 0.4971, 0.6164], ["Ga", 0.6651, 0.8324, 0.6211], ["Ga", 0.4994, 0.9984, 0.6193], ["Ga", 0.6603, 0.3292, 0.6224], ["Ga", 0.8273, 0.6645, 0.6206], ["Ga", 0.8345, 0.159, 0.6224], ["N", 0.1605, 0.6637, 0.6045], ["N", 0.3314, 0.9955, 0.6044], ["N", 0.1668, 0.1668, 0.6045], ["N", 0.3281, 0.5032, 0.6033], ["N", 0.4951, 0.8284, 0.6066], ["N", 0.4949, 0.3296, 0.6047], ["N", 0.6617, 0.6661, 0.6052], ["N", 0.8297, 0.9952, 0.6047], ["N", 0.6701, 0.1661, 0.6068], ["N", 0.8265, 0.4956, 0.6057], ["N", 0.9931, 0.8266, 0.6039], ["N", 0.9941, 0.3278, 0.6047], ["Ga", 0.1681, 0.6679, 0.561], ["Ga", 0.3338, 0.0, 0.5617], ["Ga", 0.1676, 0.1667, 0.5615], ["Ga", 0.3331, 0.5012, 0.5612], ["Ga", 0.4998, 0.8325, 0.5628], ["Ga", 0.4993, 0.3323, 0.562], ["Ga", 0.6664, 0.6677, 0.5622], ["Ga", 0.832, 0.9992, 0.562], ["Ga", 0.6679, 0.1671, 0.5631], ["Ga", 0.83, 0.4994, 0.5617], ["Ga", 0.9986, 0.8318, 0.5614], ["Ga", 0.9987, 0.3304, 0.5611], ["N", 0.0, 0.5, 0.5477], ["N", 0.1667, 0.8333, 0.5477], ["N", 0.0, 0.0, 0.5477], ["N", 0.1667, 0.3333, 0.5477], ["N", 0.3333, 0.6667, 0.5477], ["N", 0.3333, 0.1667, 0.5477], ["N", 0.5, 0.5, 0.5477], ["N", 0.6667, 0.8333, 0.5477], ["N", 0.5, 0.0, 0.5477], ["N", 0.6667, 0.3333, 0.5477], ["N", 0.8333, 0.6667, 0.5477], ["N", 0.8333, 0.1667, 0.5477], ["Ga", 0.0, 0.5, 0.5045], ["Ga", 0.1667, 0.8333, 0.5045], ["Ga", 0.0, 0.0, 0.5045], ["Ga", 0.1667, 0.3333, 0.5045], ["Ga", 0.3333, 0.6667, 0.5045], ["Ga", 0.3333, 0.1667, 0.5045], ["Ga", 0.5, 0.5, 0.5045], ["Ga", 0.6667, 0.8333, 0.5045], ["Ga", 0.5, 0.0, 0.5045], ["Ga", 0.6667, 0.3333, 0.5045], ["Ga", 0.8333, 0.6667, 0.5045], ["Ga", 0.8333, 0.1667, 0.5045], ["N", 0.1667, 0.6667, 0.4904], ["N", 0.3333, 1.0, 0.4904], ["N", 0.1667, 0.1667, 0.4904], ["N", 0.3333, 0.5, 0.4904], ["N", 0.5, 0.8333, 0.4904], ["N", 0.5, 0.3333, 0.4904], ["N", 0.6667, 0.6667, 0.4904], ["N", 0.8333, 1.0, 0.4904], ["N", 0.6667, 0.1667, 0.4904], ["N", 0.8333, 0.5, 0.4904], ["N", 0.0, 0.8333, 0.4904], ["N", 1.0, 0.3333, 0.4904], ["Ga", 0.1667, 0.6667, 0.4472], ["Ga", 0.3333, 1.0, 0.4472], ["Ga", 0.1667, 0.1667, 0.4472], ["Ga", 0.3333, 0.5, 0.4472], ["Ga", 0.5, 0.8333, 0.4472], ["Ga", 0.5, 0.3333, 0.4472], ["Ga", 0.6667, 0.6667, 0.4472], ["Ga", 0.8333, 1.0, 0.4472], ["Ga", 0.6667, 0.1667, 0.4472], ["Ga", 0.8333, 0.5, 0.4472], ["Ga", 0.0, 0.8333, 0.4472], ["Ga", 1.0, 0.3333, 0.4472], ["N", 0.0, 0.5, 0.4331], ["N", 0.1667, 0.8333, 0.4331], ["N", 0.0, 0.0, 0.4331], ["N", 0.1667, 0.3333, 0.4331], ["N", 0.3333, 0.6667, 0.4331], ["N", 0.3333, 0.1667, 0.4331], ["N", 0.5, 0.5, 0.4331], ["N", 0.6667, 0.8333, 0.4331], ["N", 0.5, 0.0, 0.4331], ["N", 0.6667, 0.3333, 0.4331], ["N", 0.8333, 0.6667, 0.4331], ["N", 0.8333, 0.1667, 0.4331], ["Ga", 0.0, 0.5, 0.3899], ["Ga", 0.1667, 0.8333, 0.3899], ["Ga", 0.0, 0.0, 0.3899], ["Ga", 0.1667, 0.3333, 0.3899], ["Ga", 0.3333, 0.6667, 0.3899], ["Ga", 0.3333, 0.1667, 0.3899], ["Ga", 0.5, 0.5, 0.3899], ["Ga", 0.6667, 0.8333, 0.3899], ["Ga", 0.5, 0.0, 0.3899], ["Ga", 0.6667, 0.3333, 0.3899], ["Ga", 0.8333, 0.6667, 0.3899], ["Ga", 0.8333, 0.1667, 0.3899], ["N", 0.1667, 0.6667, 0.3758], ["N", 0.3333, 1.0, 0.3758], ["N", 0.1667, 0.1667, 0.3758], ["N", 0.3333, 0.5, 0.3758], ["N", 0.5, 0.8333, 0.3758], ["N", 0.5, 0.3333, 0.3758], ["N", 0.6667, 0.6667, 0.3758], ["N", 0.8333, 1.0, 0.3758], ["N", 0.6667, 0.1667, 0.3758], ["N", 0.8333, 0.5, 0.3758], ["N", 0.0, 0.8333, 0.3758], ["N", 1.0, 0.3333, 0.3758], ["H", 0.3333, 1.0, 0.3533], ["H", 0.1667, 0.1667, 0.3533], ["H", 0.3333, 0.5, 0.3533], ["H", 0.5, 0.8333, 0.3533], ["H", 0.6667, 0.6667, 0.3533], ["H", 0.6667, 0.1667, 0.3533], ["H", 0.8333, 0.5, 0.3533], ["H", 0.0, 0.8333, 0.3533], ["H", 1.0, 0.3333, 0.3533], ["Ga", 0.0068, 0.5029, 0.0033], ["Ga", 0.177, 0.8401, 0.0005], ["Ga", 0.0031, 0.0048, 0.0018], ["Ga", 0.1702, 0.3351, 0.0038], ["Ga", 0.3404, 0.6744, 0.9983], ["Ga", 0.3413, 0.1731, 0.9979], ["Ga", 0.5039, 0.5061, 0.999], ["Ga", 0.6664, 0.8358, 0.9998], ["Ga", 0.5007, 0.0017, 0.9993], ["Ga", 0.6756, 0.3421, 0.0007], ["Ga", 0.8415, 0.6706, 0.9995], ["Ga", 0.8345, 0.1665, 0.9987], ["N", 0.1733, 0.672, 0.0144], ["N", 0.3389, 0.0076, 0.0143], ["N", 0.1705, 0.1675, 0.0149], ["N", 0.3387, 0.506, 0.0143], ["N", 0.5018, 0.8366, 0.015], ["N", 0.5085, 0.3418, 0.0135], ["N", 0.6737, 0.6707, 0.013], ["N", 0.8345, 0.0012, 0.0139], ["N", 0.6689, 0.1703, 0.0133], ["N", 0.8416, 0.5076, 0.0153], ["N", 0.006, 0.838, 0.0134], ["N", 0.9997, 0.3311, 0.0157], ["Ga", 0.1686, 0.6679, 0.0574], ["Ga", 0.3347, 0.0017, 0.057], ["Ga", 0.1678, 0.1664, 0.0577], ["Ga", 0.3351, 0.502, 0.0573], ["Ga", 0.4998, 0.8336, 0.0573], ["Ga", 0.5008, 0.3344, 0.0567], ["Ga", 0.6675, 0.6671, 0.0566], ["Ga", 0.833, 0.0002, 0.0572], ["Ga", 0.6667, 0.1667, 0.0567], ["Ga", 0.834, 0.5011, 0.0579], ["Ga", 0.0008, 0.8335, 0.0571], ["Ga", 0.9991, 0.332, 0.0581], ["N", 0.0, 0.5, 0.0714], ["N", 0.1667, 0.8333, 0.0714], ["N", 0.0, 0.0, 0.0714], ["N", 0.1667, 0.3333, 0.0714], ["N", 0.3333, 0.6667, 0.0714], ["N", 0.3333, 0.1667, 0.0714], ["N", 0.5, 0.5, 0.0714], ["N", 0.6667, 0.8333, 0.0714], ["N", 0.5, 0.0, 0.0714], ["N", 0.6667, 0.3333, 0.0714], ["N", 0.8333, 0.6667, 0.0714], ["N", 0.8333, 0.1667, 0.0714], ["Ga", 0.0, 0.5, 0.1146], ["Ga", 0.1667, 0.8333, 0.1146], ["Ga", 0.0, 0.0, 0.1146], ["Ga", 0.1667, 0.3333, 0.1146], ["Ga", 0.3333, 0.6667, 0.1146], ["Ga", 0.3333, 0.1667, 0.1146], ["Ga", 0.5, 0.5, 0.1146], ["Ga", 0.6667, 0.8333, 0.1146], ["Ga", 0.5, 0.0, 0.1146], ["Ga", 0.6667, 0.3333, 0.1146], ["Ga", 0.8333, 0.6667, 0.1146], ["Ga", 0.8333, 0.1667, 0.1146], ["N", 0.1667, 0.6667, 0.1287], ["N", 0.3333, 1.0, 0.1287], ["N", 0.1667, 0.1667, 0.1287], ["N", 0.3333, 0.5, 0.1287], ["N", 0.5, 0.8333, 0.1287], ["N", 0.5, 0.3333, 0.1287], ["N", 0.6667, 0.6667, 0.1287], ["N", 0.8333, 1.0, 0.1287], ["N", 0.6667, 0.1667, 0.1287], ["N", 0.8333, 0.5, 0.1287], ["N", 0.0, 0.8333, 0.1287], ["N", 1.0, 0.3333, 0.1287], ["Ga", 0.1667, 0.6667, 0.1719], ["Ga", 0.3333, 1.0, 0.1719], ["Ga", 0.1667, 0.1667, 0.1719], ["Ga", 0.3333, 0.5, 0.1719], ["Ga", 0.5, 0.8333, 0.1719], ["Ga", 0.5, 0.3333, 0.1719], ["Ga", 0.6667, 0.6667, 0.1719], ["Ga", 0.8333, 1.0, 0.1719], ["Ga", 0.6667, 0.1667, 0.1719], ["Ga", 0.8333, 0.5, 0.1719], ["Ga", 0.0, 0.8333, 0.1719], ["Ga", 1.0, 0.3333, 0.1719], ["N", 0.0, 0.5, 0.1861], ["N", 0.1667, 0.8333, 0.1861], ["N", 0.0, 0.0, 0.1861], ["N", 0.1667, 0.3333, 0.1861], ["N", 0.3333, 0.6667, 0.1861], ["N", 0.3333, 0.1667, 0.1861], ["N", 0.5, 0.5, 0.1861], ["N", 0.6667, 0.8333, 0.1861], ["N", 0.5, 0.0, 0.1861], ["N", 0.6667, 0.3333, 0.1861], ["N", 0.8333, 0.6667, 0.1861], ["N", 0.8333, 0.1667, 0.1861], ["Ga", 0.0, 0.5, 0.2292], ["Ga", 0.1667, 0.8333, 0.2292], ["Ga", 0.0, 0.0, 0.2292], ["Ga", 0.1667, 0.3333, 0.2292], ["Ga", 0.3333, 0.6667, 0.2292], ["Ga", 0.3333, 0.1667, 0.2292], ["Ga", 0.5, 0.5, 0.2292], ["Ga", 0.6667, 0.8333, 0.2292], ["Ga", 0.5, 0.0, 0.2292], ["Ga", 0.6667, 0.3333, 0.2292], ["Ga", 0.8333, 0.6667, 0.2292], ["Ga", 0.8333, 0.1667, 0.2292], ["N", 0.1667, 0.6667, 0.2434], ["N", 0.3333, 1.0, 0.2434], ["N", 0.1667, 0.1667, 0.2434], ["N", 0.3333, 0.5, 0.2434], ["N", 0.5, 0.8333, 0.2434], ["N", 0.5, 0.3333, 0.2434], ["N", 0.6667, 0.6667, 0.2434], ["N", 0.8333, 1.0, 0.2434], ["N", 0.6667, 0.1667, 0.2434], ["N", 0.8333, 0.5, 0.2434], ["N", 0.0, 0.8333, 0.2434], ["N", 1.0, 0.3333, 0.2434], ["H", 0.3333, 1.0, 0.2659], ["H", 0.1667, 0.1667, 0.2659], ["H", 0.3333, 0.5, 0.2659], ["H", 0.5, 0.8333, 0.2659], ["H", 0.6667, 0.6667, 0.2659], ["H", 0.6667, 0.1667, 0.2659], ["H", 0.8333, 0.5, 0.2659], ["H", 0.0, 0.8333, 0.2659], ["H", 1.0, 0.3333, 0.2659], ["Al", 0.6855, 0.219, 0.8196], ["O", 0.6655, 0.2413, 0.8592], ["O", 0.1413, 0.8212, 0.6585], ["Al", 0.6503, 0.8443, 0.8897], ["O", 0.2379, 0.4047, 0.709], ["O", 0.2209, 0.0439, 0.712], ["O", 0.4661, 0.3635, 0.7162], ["O", 0.8921, 0.1435, 0.6603], ["O", 0.1565, 0.4297, 0.8079], ["Zr", 0.5824, 0.4736, 0.8133], ["O", 0.051, 0.8923, 0.908], ["O", 0.8773, 0.3704, 0.8147], ["Zr", 0.3539, 0.9464, 0.7972], ["Al", 0.8953, 0.6863, 0.7176], ["Zr", 0.5472, 0.2824, 0.7503], ["Al", 0.1803, 0.8545, 0.8881], ["O", 0.135, 0.4521, 0.9115], ["N", 0.6199, 0.3205, 0.6626], ["N", 0.9586, 0.7221, 0.7561], ["Al", 0.1206, 0.7039, 0.8411], ["Al", 0.298, 0.4318, 0.8281], ["Zr", 0.976, 0.8182, 0.7949], ["Zr", 0.8714, 0.9742, 0.6881], ["O", 0.8005, 0.6463, 0.9017], ["O", 0.7675, 0.9771, 0.9139], ["O", 0.8823, 0.6862, 0.9575], ["Zr", 0.4846, 0.8257, 0.6851], ["O", 0.5913, 0.481, 0.8563], ["O", 0.5062, 0.0056, 0.6606], ["O", 0.2812, 0.8466, 0.8549], ["O", 0.3225, 0.3475, 0.9139], ["O", 0.4988, 0.074, 0.8271], ["O", 0.0181, 0.9844, 0.6561], ["Al", 0.4586, 0.3665, 0.938], ["O", 0.3437, 0.1878, 0.7636], ["O", 0.5261, 0.9025, 0.7268], ["O", 0.0289, 0.7752, 0.8603], ["Zr", 0.496, 0.0114, 0.8713], ["O", 0.957, 0.3585, 0.6967], ["Al", 0.3245, 0.5094, 0.6779], ["O", 0.5214, 0.063, 0.766], ["N", 0.8668, 0.4318, 0.9115], ["O", 0.7827, 0.634, 0.6595], ["N", 0.3448, 0.2085, 0.9582], ["N", 0.6173, 0.779, 0.7721], ["O", 0.4769, 0.6445, 0.7018], ["O", 0.3514, 0.5662, 0.7635], ["Al", 0.0229, 0.3805, 0.8362], ["O", 0.796, 0.9928, 0.7269], ["Zr", 0.8213, 0.025, 0.8365], ["Al", 0.9462, 0.4556, 0.7233], ["Al", 0.8589, 0.3388, 0.9469], ["O", 0.9272, 0.2095, 0.8519], ["O", 0.1754, 0.3673, 0.6563], ["O", 0.4592, 0.5816, 0.8202], ["O", 0.6426, 0.3298, 0.7963], ["O", 0.0586, 0.9932, 0.7633], ["Al", 0.4485, 0.6878, 0.7923], ["O", 0.0372, 0.4771, 0.7572], ["O", 0.4576, 0.4904, 0.6569], ["N", 0.8232, 0.16, 0.9563], ["Zr", 0.6724, 0.9757, 0.7599], ["Al", 0.6364, 0.0064, 0.9364], ["O", 0.502, 0.8498, 0.9135], ["O", 0.4997, 0.1382, 0.7143], ["Al", 0.6236, 0.5523, 0.8903], ["O", 0.2578, 0.9018, 0.7552], ["O", 0.6412, 0.8362, 0.9599], ["Al", 0.172, 0.7112, 0.6823], ["Zr", 0.2416, 0.2379, 0.7257], ["Al", 0.6997, 0.3005, 0.895], ["Al", 0.9111, 0.7989, 0.8819], ["O", 0.1552, 0.708, 0.9097], ["O", 0.7346, 0.3871, 0.9612], ["O", 0.0649, 0.1748, 0.9147], ["O", 0.5128, 0.5308, 0.9571], ["O", 0.5532, 0.4691, 0.7676], ["O", 0.0185, 0.4753, 0.9629], ["Zr", 0.1801, 0.143, 0.7939], ["Al", 0.7938, 0.5332, 0.9323], ["O", 0.6066, 0.4088, 0.9143], ["O", 0.3421, 0.3068, 0.817], ["O", 0.0081, 0.6205, 0.7034], ["O", 0.3093, 0.8425, 0.7024], ["O", 0.0524, 0.1475, 0.7024], ["Zr", 0.5467, 0.6134, 0.7415], ["Al", 0.0479, 0.5364, 0.8968], ["O", 0.1938, 0.379, 0.8589], ["O", 0.0572, 0.6808, 0.8056], ["O", 0.7827, 0.4113, 0.7425], ["O", 0.9816, 0.8603, 0.7047], ["Al", 0.111, 0.9066, 0.7385], ["O", 0.7337, 0.0856, 0.8034], ["Al", 0.4052, 0.9678, 0.7315], ["O", 0.3712, 0.7824, 0.8022], ["Al", 0.1496, 0.9741, 0.6764], ["O", 0.1838, 0.8537, 0.9593], ["O", 0.1867, 0.9696, 0.8095], ["O", 0.1565, 0.2752, 0.7632], ["Al", 0.0326, 0.8535, 0.9459], ["O", 0.6265, 0.1314, 0.9097], ["O", 0.8, 0.8538, 0.867], ["Al", 0.911, 0.0758, 0.9356], ["Al", 0.1773, 0.3339, 0.895], ["Zr", 0.613, 0.4859, 0.6802], ["O", 0.564, 0.6637, 0.9036], ["O", 0.7135, 0.618, 0.717], ["Al", 0.1708, 0.4424, 0.7681], ["O", 0.9669, 0.0051, 0.8143], ["O", 0.3435, 0.9674, 0.9049], ["O", 0.4848, 0.975, 0.9591], ["O", 0.3186, 0.1149, 0.6597], ["Al", 0.1782, 0.4953, 0.9487], ["Al", 0.334, 0.8422, 0.9356], ["Al", 0.5045, 0.693, 0.94], ["O", 0.7905, 0.6187, 0.8061], ["Al", 0.4863, 0.1477, 0.6755], ["O", 0.6192, 0.9316, 0.8597], ["Al", 0.1989, 0.2141, 0.9423], ["Al", 0.0404, 0.2795, 0.6825], ["N", 0.2964, 0.6583, 0.6635], ["Zr", 0.8814, 0.5093, 0.7833], ["O", 0.0067, 0.0037, 0.9585], ["O", 0.0653, 0.5375, 0.8577], ["O", 0.6745, 0.8624, 0.6629], ["O", 0.1685, 0.3383, 0.9627], ["N", 0.3314, 0.6666, 0.9556]]}, "structure_after_r2scan": {"lattice_angstrom": [[9.567, 5.524, 0.0], [-9.567, 5.524, 0.0], [0.0, 0.0, 45.318]], "sites_fractional": [["Ga", 0.9933, 0.4944, 0.6118], ["Ga", 0.1603, 0.8307, 0.6179], ["Ga", 0.9981, 0.9967, 0.6167], ["Ga", 0.1653, 0.3334, 0.6171], ["Ga", 0.3227, 0.6619, 0.6212], ["Ga", 0.3294, 0.1613, 0.6197], ["Ga", 0.49, 0.4962, 0.6165], ["Ga", 0.6643, 0.8318, 0.621], ["Ga", 0.4987, 0.998, 0.6195], ["Ga", 0.6594, 0.3282, 0.6226], ["Ga", 0.826, 0.6633, 0.6204], ["Ga", 0.8353, 0.1587, 0.6227], ["N", 0.1604, 0.6637, 0.6045], ["N", 0.3307, 0.9952, 0.6045], ["N", 0.166, 0.166, 0.6046], ["N", 0.3274, 0.5023, 0.6033], ["N", 0.4947, 0.8284, 0.6065], ["N", 0.494, 0.329, 0.6047], ["N", 0.6606, 0.6654, 0.6051], ["N", 0.8294, 0.9947, 0.6048], ["N", 0.6699, 0.1652, 0.607], ["N", 0.8258, 0.4948, 0.6057], ["N", 0.9929, 0.8257, 0.6039], ["N", 0.9935, 0.3273, 0.6047], ["Ga", 0.168, 0.6679, 0.5611], ["Ga", 0.3338, 0.0, 0.5619], ["Ga", 0.1677, 0.1667, 0.5617], ["Ga", 0.3331, 0.5012, 0.5613], ["Ga", 0.4997, 0.8326, 0.5629], ["Ga", 0.4991, 0.3322, 0.5621], ["Ga", 0.6662, 0.6677, 0.5622], ["Ga", 0.832, 0.9992, 0.5621], ["Ga", 0.668, 0.167, 0.5634], ["Ga", 0.8298, 0.4993, 0.5618], ["Ga", 0.9986, 0.8317, 0.5616], ["Ga", 0.9985, 0.3303, 0.5612], ["N", 0.0, 0.5, 0.5477], ["N", 0.1667, 0.8333, 0.5477], ["N", 0.0, 0.0, 0.5477], ["N", 0.1667, 0.3333, 0.5477], ["N", 0.3333, 0.6667, 0.5477], ["N", 0.3333, 0.1667, 0.5477], ["N", 0.5, 0.5, 0.5477], ["N", 0.6667, 0.8333, 0.5477], ["N", 0.5, 0.0, 0.5477], ["N", 0.6667, 0.3333, 0.5477], ["N", 0.8333, 0.6667, 0.5477], ["N", 0.8333, 0.1667, 0.5477], ["Ga", 0.0, 0.5, 0.5045], ["Ga", 0.1667, 0.8333, 0.5045], ["Ga", 0.0, 0.0, 0.5045], ["Ga", 0.1667, 0.3333, 0.5045], ["Ga", 0.3333, 0.6667, 0.5045], ["Ga", 0.3333, 0.1667, 0.5045], ["Ga", 0.5, 0.5, 0.5045], ["Ga", 0.6667, 0.8333, 0.5045], ["Ga", 0.5, 0.0, 0.5045], ["Ga", 0.6667, 0.3333, 0.5045], ["Ga", 0.8333, 0.6667, 0.5045], ["Ga", 0.8333, 0.1667, 0.5045], ["N", 0.1667, 0.6667, 0.4904], ["N", 0.3333, 1.0, 0.4904], ["N", 0.1667, 0.1667, 0.4904], ["N", 0.3333, 0.5, 0.4904], ["N", 0.5, 0.8333, 0.4904], ["N", 0.5, 0.3333, 0.4904], ["N", 0.6667, 0.6667, 0.4904], ["N", 0.8333, 1.0, 0.4904], ["N", 0.6667, 0.1667, 0.4904], ["N", 0.8333, 0.5, 0.4904], ["N", 0.0, 0.8333, 0.4904], ["N", 1.0, 0.3333, 0.4904], ["Ga", 0.1667, 0.6667, 0.4472], ["Ga", 0.3333, 1.0, 0.4472], ["Ga", 0.1667, 0.1667, 0.4472], ["Ga", 0.3333, 0.5, 0.4472], ["Ga", 0.5, 0.8333, 0.4472], ["Ga", 0.5, 0.3333, 0.4472], ["Ga", 0.6667, 0.6667, 0.4472], ["Ga", 0.8333, 1.0, 0.4472], ["Ga", 0.6667, 0.1667, 0.4472], ["Ga", 0.8333, 0.5, 0.4472], ["Ga", 0.0, 0.8333, 0.4472], ["Ga", 1.0, 0.3333, 0.4472], ["N", 0.0, 0.5, 0.4331], ["N", 0.1667, 0.8333, 0.4331], ["N", 0.0, 0.0, 0.4331], ["N", 0.1667, 0.3333, 0.4331], ["N", 0.3333, 0.6667, 0.4331], ["N", 0.3333, 0.1667, 0.4331], ["N", 0.5, 0.5, 0.4331], ["N", 0.6667, 0.8333, 0.4331], ["N", 0.5, 0.0, 0.4331], ["N", 0.6667, 0.3333, 0.4331], ["N", 0.8333, 0.6667, 0.4331], ["N", 0.8333, 0.1667, 0.4331], ["Ga", 0.0, 0.5, 0.3899], ["Ga", 0.1667, 0.8333, 0.3899], ["Ga", 0.0, 0.0, 0.3899], ["Ga", 0.1667, 0.3333, 0.3899], ["Ga", 0.3333, 0.6667, 0.3899], ["Ga", 0.3333, 0.1667, 0.3899], ["Ga", 0.5, 0.5, 0.3899], ["Ga", 0.6667, 0.8333, 0.3899], ["Ga", 0.5, 0.0, 0.3899], ["Ga", 0.6667, 0.3333, 0.3899], ["Ga", 0.8333, 0.6667, 0.3899], ["Ga", 0.8333, 0.1667, 0.3899], ["N", 0.1667, 0.6667, 0.3758], ["N", 0.3333, 1.0, 0.3758], ["N", 0.1667, 0.1667, 0.3758], ["N", 0.3333, 0.5, 0.3758], ["N", 0.5, 0.8333, 0.3758], ["N", 0.5, 0.3333, 0.3758], ["N", 0.6667, 0.6667, 0.3758], ["N", 0.8333, 1.0, 0.3758], ["N", 0.6667, 0.1667, 0.3758], ["N", 0.8333, 0.5, 0.3758], ["N", 0.0, 0.8333, 0.3758], ["N", 1.0, 0.3333, 0.3758], ["H", 0.3333, 1.0, 0.3533], ["H", 0.1667, 0.1667, 0.3533], ["H", 0.3333, 0.5, 0.3533], ["H", 0.5, 0.8333, 0.3533], ["H", 0.6667, 0.6667, 0.3533], ["H", 0.6667, 0.1667, 0.3533], ["H", 0.8333, 0.5, 0.3533], ["H", 0.0, 0.8333, 0.3533], ["H", 1.0, 0.3333, 0.3533], ["Ga", 0.0068, 0.5025, 0.0032], ["Ga", 0.1771, 0.8396, 0.0004], ["Ga", 0.0031, 0.0045, 0.0019], ["Ga", 0.1702, 0.3345, 0.0038], ["Ga", 0.3405, 0.6736, 0.9982], ["Ga", 0.3414, 0.1727, 0.9978], ["Ga", 0.5041, 0.5054, 0.999], ["Ga", 0.6662, 0.8349, 0.9996], ["Ga", 0.5008, 0.0011, 0.9992], ["Ga", 0.6758, 0.3418, 0.0006], ["Ga", 0.8417, 0.6702, 0.9995], ["Ga", 0.8345, 0.1663, 0.9987], ["N", 0.1735, 0.6716, 0.0143], ["N", 0.3392, 0.007, 0.0142], ["N", 0.1707, 0.1672, 0.0149], ["N", 0.339, 0.5054, 0.0143], ["N", 0.5021, 0.8362, 0.0149], ["N", 0.5087, 0.3414, 0.0135], ["N", 0.6739, 0.6702, 0.013], ["N", 0.8346, 0.0008, 0.0138], ["N", 0.6688, 0.1699, 0.0132], ["N", 0.8421, 0.5075, 0.0153], ["N", 0.0063, 0.8378, 0.0135], ["N", 0.0001, 0.3311, 0.0157], ["Ga", 0.1686, 0.6679, 0.0573], ["Ga", 0.3348, 0.0016, 0.0569], ["Ga", 0.1678, 0.1664, 0.0576], ["Ga", 0.3351, 0.502, 0.0572], ["Ga", 0.4997, 0.8336, 0.0572], ["Ga", 0.5009, 0.3344, 0.0567], ["Ga", 0.6675, 0.6671, 0.0566], ["Ga", 0.8329, 0.0002, 0.0571], ["Ga", 0.6665, 0.1666, 0.0566], ["Ga", 0.834, 0.5011, 0.0579], ["Ga", 0.0008, 0.8335, 0.0571], ["Ga", 0.999, 0.332, 0.058], ["N", 0.0, 0.5, 0.0714], ["N", 0.1667, 0.8333, 0.0714], ["N", 0.0, 0.0, 0.0714], ["N", 0.1667, 0.3333, 0.0714], ["N", 0.3333, 0.6667, 0.0714], ["N", 0.3333, 0.1667, 0.0714], ["N", 0.5, 0.5, 0.0714], ["N", 0.6667, 0.8333, 0.0714], ["N", 0.5, 0.0, 0.0714], ["N", 0.6667, 0.3333, 0.0714], ["N", 0.8333, 0.6667, 0.0714], ["N", 0.8333, 0.1667, 0.0714], ["Ga", 0.0, 0.5, 0.1146], ["Ga", 0.1667, 0.8333, 0.1146], ["Ga", 0.0, 0.0, 0.1146], ["Ga", 0.1667, 0.3333, 0.1146], ["Ga", 0.3333, 0.6667, 0.1146], ["Ga", 0.3333, 0.1667, 0.1146], ["Ga", 0.5, 0.5, 0.1146], ["Ga", 0.6667, 0.8333, 0.1146], ["Ga", 0.5, 0.0, 0.1146], ["Ga", 0.6667, 0.3333, 0.1146], ["Ga", 0.8333, 0.6667, 0.1146], ["Ga", 0.8333, 0.1667, 0.1146], ["N", 0.1667, 0.6667, 0.1287], ["N", 0.3333, 1.0, 0.1287], ["N", 0.1667, 0.1667, 0.1287], ["N", 0.3333, 0.5, 0.1287], ["N", 0.5, 0.8333, 0.1287], ["N", 0.5, 0.3333, 0.1287], ["N", 0.6667, 0.6667, 0.1287], ["N", 0.8333, 1.0, 0.1287], ["N", 0.6667, 0.1667, 0.1287], ["N", 0.8333, 0.5, 0.1287], ["N", 0.0, 0.8333, 0.1287], ["N", 1.0, 0.3333, 0.1287], ["Ga", 0.1667, 0.6667, 0.1719], ["Ga", 0.3333, 1.0, 0.1719], ["Ga", 0.1667, 0.1667, 0.1719], ["Ga", 0.3333, 0.5, 0.1719], ["Ga", 0.5, 0.8333, 0.1719], ["Ga", 0.5, 0.3333, 0.1719], ["Ga", 0.6667, 0.6667, 0.1719], ["Ga", 0.8333, 1.0, 0.1719], ["Ga", 0.6667, 0.1667, 0.1719], ["Ga", 0.8333, 0.5, 0.1719], ["Ga", 0.0, 0.8333, 0.1719], ["Ga", 1.0, 0.3333, 0.1719], ["N", 0.0, 0.5, 0.1861], ["N", 0.1667, 0.8333, 0.1861], ["N", 0.0, 0.0, 0.1861], ["N", 0.1667, 0.3333, 0.1861], ["N", 0.3333, 0.6667, 0.1861], ["N", 0.3333, 0.1667, 0.1861], ["N", 0.5, 0.5, 0.1861], ["N", 0.6667, 0.8333, 0.1861], ["N", 0.5, 0.0, 0.1861], ["N", 0.6667, 0.3333, 0.1861], ["N", 0.8333, 0.6667, 0.1861], ["N", 0.8333, 0.1667, 0.1861], ["Ga", 0.0, 0.5, 0.2292], ["Ga", 0.1667, 0.8333, 0.2292], ["Ga", 0.0, 0.0, 0.2292], ["Ga", 0.1667, 0.3333, 0.2292], ["Ga", 0.3333, 0.6667, 0.2292], ["Ga", 0.3333, 0.1667, 0.2292], ["Ga", 0.5, 0.5, 0.2292], ["Ga", 0.6667, 0.8333, 0.2292], ["Ga", 0.5, 0.0, 0.2292], ["Ga", 0.6667, 0.3333, 0.2292], ["Ga", 0.8333, 0.6667, 0.2292], ["Ga", 0.8333, 0.1667, 0.2292], ["N", 0.1667, 0.6667, 0.2434], ["N", 0.3333, 1.0, 0.2434], ["N", 0.1667, 0.1667, 0.2434], ["N", 0.3333, 0.5, 0.2434], ["N", 0.5, 0.8333, 0.2434], ["N", 0.5, 0.3333, 0.2434], ["N", 0.6667, 0.6667, 0.2434], ["N", 0.8333, 1.0, 0.2434], ["N", 0.6667, 0.1667, 0.2434], ["N", 0.8333, 0.5, 0.2434], ["N", 0.0, 0.8333, 0.2434], ["N", 1.0, 0.3333, 0.2434], ["H", 0.3333, 1.0, 0.2659], ["H", 0.1667, 0.1667, 0.2659], ["H", 0.3333, 0.5, 0.2659], ["H", 0.5, 0.8333, 0.2659], ["H", 0.6667, 0.6667, 0.2659], ["H", 0.6667, 0.1667, 0.2659], ["H", 0.8333, 0.5, 0.2659], ["H", 0.0, 0.8333, 0.2659], ["H", 1.0, 0.3333, 0.2659], ["Al", 0.6849, 0.2178, 0.8198], ["O", 0.6626, 0.2404, 0.8592], ["O", 0.1419, 0.8197, 0.6587], ["Al", 0.6493, 0.8437, 0.8897], ["O", 0.2282, 0.3981, 0.7082], ["O", 0.2212, 0.0414, 0.7123], ["O", 0.4625, 0.3613, 0.7161], ["O", 0.8937, 0.1427, 0.6604], ["O", 0.1543, 0.4259, 0.808], ["Zr", 0.5809, 0.4729, 0.8133], ["O", 0.0503, 0.8904, 0.908], ["O", 0.8752, 0.3685, 0.8148], ["Zr", 0.3525, 0.9441, 0.7976], ["Al", 0.8933, 0.6832, 0.718], ["Zr", 0.5449, 0.2803, 0.7506], ["Al", 0.1797, 0.8532, 0.888], ["O", 0.1326, 0.449, 0.9115], ["N", 0.6162, 0.318, 0.6627], ["N", 0.958, 0.7209, 0.7561], ["Al", 0.1199, 0.7017, 0.8411], ["Al", 0.2964, 0.4293, 0.8283], ["Zr", 0.9755, 0.8169, 0.795], ["Zr", 0.8703, 0.9722, 0.6878], ["O", 0.7992, 0.6453, 0.902], ["O", 0.7663, 0.977, 0.9139], ["O", 0.8826, 0.6858, 0.9576], ["Zr", 0.4842, 0.8246, 0.6853], ["O", 0.5915, 0.4829, 0.8562], ["O", 0.5024, 0.0032, 0.6606], ["O", 0.2796, 0.8455, 0.8548], ["O", 0.3217, 0.3461, 0.9138], ["O", 0.5005, 0.07, 0.827], ["O", 0.0149, 0.9786, 0.6559], ["Al", 0.4577, 0.3642, 0.9378], ["O", 0.3428, 0.188, 0.7637], ["O", 0.5286, 0.905, 0.7263], ["O", 0.027, 0.7715, 0.8605], ["Zr", 0.4959, 0.0113, 0.8714], ["O", 0.9487, 0.3464, 0.6984], ["Al", 0.3223, 0.5078, 0.6779], ["O", 0.5208, 0.061, 0.7661], ["N", 0.8658, 0.4311, 0.9113], ["O", 0.7782, 0.6301, 0.659], ["N", 0.344, 0.2071, 0.9582], ["N", 0.6121, 0.7784, 0.7722], ["O", 0.4724, 0.6408, 0.702], ["O", 0.3482, 0.5636, 0.7632], ["Al", 0.0205, 0.3782, 0.8361], ["O", 0.7952, 0.9831, 0.727], ["Zr", 0.8201, 0.0223, 0.8365], ["Al", 0.9431, 0.4525, 0.7236], ["Al", 0.8582, 0.3382, 0.9465], ["O", 0.9257, 0.2074, 0.8518], ["O", 0.1724, 0.3683, 0.6561], ["O", 0.4562, 0.5791, 0.8199], ["O", 0.6408, 0.328, 0.7962], ["O", 0.061, 0.9926, 0.7633], ["Al", 0.4432, 0.6853, 0.7924], ["O", 0.0345, 0.4738, 0.7574], ["O", 0.4557, 0.4887, 0.6569], ["N", 0.8223, 0.1591, 0.9562], ["Zr", 0.6728, 0.9748, 0.76], ["Al", 0.6354, 0.0072, 0.9359], ["O", 0.5012, 0.8506, 0.9132], ["O", 0.497, 0.1367, 0.7146], ["Al", 0.6229, 0.5521, 0.8903], ["O", 0.2579, 0.9002, 0.7556], ["O", 0.6409, 0.8332, 0.9599], ["Al", 0.1717, 0.7098, 0.6826], ["Zr", 0.2398, 0.2335, 0.726], ["Al", 0.6968, 0.3011, 0.895], ["Al", 0.9104, 0.797, 0.882], ["O", 0.1558, 0.7063, 0.9095], ["O", 0.7339, 0.3863, 0.961], ["O", 0.0642, 0.1725, 0.9146], ["O", 0.5129, 0.5287, 0.9571], ["O", 0.5522, 0.4687, 0.7675], ["O", 0.0179, 0.4741, 0.9628], ["Zr", 0.1773, 0.1413, 0.7944], ["Al", 0.794, 0.5331, 0.9324], ["O", 0.6053, 0.4066, 0.9139], ["O", 0.3407, 0.3048, 0.8169], ["O", 0.0062, 0.6159, 0.7032], ["O", 0.308, 0.838, 0.7032], ["O", 0.0529, 0.1419, 0.702], ["Zr", 0.5458, 0.6136, 0.7418], ["Al", 0.0473, 0.5348, 0.8967], ["O", 0.1932, 0.3763, 0.859], ["O", 0.0539, 0.6782, 0.8058], ["O", 0.7812, 0.4142, 0.7423], ["O", 0.9831, 0.8571, 0.7046], ["Al", 0.1109, 0.9035, 0.7387], ["O", 0.7347, 0.0847, 0.8033], ["Al", 0.4054, 0.9665, 0.732], ["O", 0.3623, 0.7757, 0.8025], ["Al", 0.1461, 0.9707, 0.6769], ["O", 0.183, 0.8521, 0.9593], ["O", 0.1877, 0.9702, 0.8098], ["O", 0.1529, 0.2719, 0.7629], ["Al", 0.0328, 0.8532, 0.9458], ["O", 0.6262, 0.1321, 0.9096], ["O", 0.7985, 0.8513, 0.8673], ["Al", 0.9099, 0.0748, 0.9356], ["Al", 0.1762, 0.3316, 0.895], ["Zr", 0.6108, 0.484, 0.6805], ["O", 0.5629, 0.6633, 0.9036], ["O", 0.7118, 0.6181, 0.7169], ["Al", 0.1682, 0.4393, 0.7682], ["O", 0.9648, 0.0009, 0.8141], ["O", 0.3425, 0.966, 0.905], ["O", 0.4849, 0.9738, 0.9591], ["O", 0.3155, 0.1129, 0.6599], ["Al", 0.1771, 0.4933, 0.9485], ["Al", 0.3341, 0.8406, 0.9351], ["Al", 0.5046, 0.6905, 0.9402], ["O", 0.7889, 0.618, 0.8057], ["Al", 0.4833, 0.1458, 0.6759], ["O", 0.6192, 0.9314, 0.8597], ["Al", 0.1978, 0.2122, 0.9423], ["Al", 0.0448, 0.2808, 0.684], ["N", 0.2957, 0.6578, 0.6634], ["Zr", 0.8796, 0.5084, 0.7835], ["O", 0.0068, 0.0031, 0.9586], ["O", 0.0642, 0.535, 0.8576], ["O", 0.6717, 0.8599, 0.6625], ["O", 0.1675, 0.3366, 0.9627], ["N", 0.3313, 0.6649, 0.9554]]}, "definitions": "The barrier for holes is the channel's valence edge less the insulator's, and that for electrons is the insulator's conduction edge less the channel's. By our own rule, the glass's valence edge passes over one filled level for every 20 anions, which in oxides usually puts it 0.2 to 0.7 eV under the highest, and with nitrogen can put it further. Its conduction edge passes over up to as many empty levels that are spread over fewer than ten atoms.", "run_times": ["r²SCAN and HSE06 on the channel's crystal (4 atoms): 11 s on 16 vCPUs (Intel Xeon).", "melt, quench and vibrations of the glass with PET-MAD, 6 runs (113 atoms): 2,261 to 6,283 s each on 4 vCPUs (AMD EPYC).", "r²SCAN relaxation of the glass in the DFT code, 6 runs (113 atoms): 131 to 214 s each on 16 vCPUs (AMD EPYC, Intel Xeon).", "levels of the glass in the DFT code, once with HSE06 and twice with dielectric-dependent PBE0, 6 runs (113 atoms): 205 to 274 s each on 16 vCPUs (Intel Xeon).", "melt and quench of the insulator on the channel with PET-MAD, 10 runs (295 atoms): 807 to 1,757 s each on 16 vCPUs (AMD EPYC, Intel Xeon).", "r²SCAN relaxation of the stack in the DFT code, 10 runs (385 atoms): 275 to 1,203 s each on 16 vCPUs (AMD EPYC, Intel Xeon)."]}